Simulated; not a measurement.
{"formula": "BaIn2Al2", "space_group": "P4/nmm", "property": "orbital make-up of the electronic states", "method": {"name": "r²SCAN, with Löwdin's projections of the states", "program": "our DFT code", "known_error": "In our tests on 61 crystals, our DFT code and VASP agreed within 0.05 eV on a centre and 1 point on a share nine times in ten, but another choice of orbitals often changes a share by 10 to 60% of itself, and typically moves a centre by 0.1 eV, or by 0.3 for an early metal's d and 0.7 for a metal's p."}, "notes": ["Our DFT code projects the states on free atoms' orbitals, made orthogonal by Löwdin's method, and our own script averages over energy, so counts and shares are approximate.", "A shell's centre is the mean energy of the middle 80% of its filled states, over all its element's atoms, and its marks are the means around their 10% and 90% points. Its count includes its share of the bonds, so a formally empty shell has one too.", "Energies are from the Fermi level, and states are counted down to −17 eV. A shell may have gaps between its marks, so its centre is a mean and needn't be a level. Weight in a distant band can pull a mark far out, and the centre too.", "Densities of states are of both spins, and are converged to about 5%, except beside narrow peaks and in dips. Those at the Fermi level are averaged over about 0.1 eV, so beside a steep edge they take in its tail.", "The rest of the states lies in shells that aren't named, such as most elements' outer s, or in no orbital, as between the atoms. Most metals' empty p shells aren't projected on, so their neighbours' counts and shares take in part of that weight.", "The empty d shell of Ba is projected on for the shares, and not for the counts.", "The d shell of Ba is wide enough to take in part of the neighbours' states, so its weight at the Fermi level can be too high.", "These states are calculated without spin–orbit coupling, which would split Ba 5p and In 5p."], "caution": "The crystal's structure or ground state is in some doubt; see the notes after the results.", "values": {"filled_shells": {"Ba 5p": {"electrons_per_atom": 5.9, "centre_eV": -14.01, "lower_mark_eV": -14.1, "upper_mark_eV": -13.4}, "In 5s": {"electrons_per_atom": 1.1, "centre_eV": -5.99, "lower_mark_eV": -8.5, "upper_mark_eV": -2.3}, "In 5p": {"electrons_per_atom": 2.4, "centre_eV": -2.93, "lower_mark_eV": -7.2, "upper_mark_eV": -0.8}, "Al 3p": {"electrons_per_atom": 2.2, "centre_eV": -3.02, "lower_mark_eV": -7.9, "upper_mark_eV": -0.8}}, "states_at_the_fermi_level_per_eV_per_atom": 0.22, "mean_states_per_eV_per_atom_in_ranges_from_the_fermi_level": {"−1.5 to 0 eV": 0.38, "−0.3 to 0 eV": 0.24, "0 to 0.3 eV": 0.21, "0 to 1.5 eV": 0.42}, "shares_at_the_fermi_level_percent": {"In 5p": 32, "Al 3p": 32, "Ba 5d": 16, "In 5s": 6, "the rest": 14}, "states_at_the_fermi_level_per_eV_per_atom_of_its_element": {"Ba 5d": 0.18, "In 5s": 0.036, "In 5p": 0.18, "Al 3p": 0.17}}, "structure": {"origin_choice": 2, "cell": {"a": 4.79, "c": 11.624}, "sites": [["Ba", "2c", 0.25, 0.25, 0.2515], ["In", "2a", 0.75, 0.25, 0], ["In", "2c", 0.25, 0.25, 0.631], ["Al", "2b", 0.75, 0.25, 0.5], ["Al", "2c", 0.25, 0.25, 0.8671]], "relaxed_in": "r²SCAN", "starting_structure": "a calculated one from the Alexandria database"}, "ground_state": {"method": "r²SCAN", "program": "our DFT code", "energy_above_hull_meV_per_atom": 18, "magnetic_order": "none"}, "notes_on_the_results": {"notes": ["Within 1.5 eV of the Fermi level the density of states, per eV and atom and averaged over about 0.1 eV, is highest (0.65) at +1.25 eV. Within 1.5 eV of the Fermi level it is lowest (0.20) at −0.05 eV.", "The remaining notes are on the crystal's structure and ground state.", "Another structure of this formula, one from OQMD in space group I4/mmm, lies 11 meV per atom below the crystal."]}, "run_times": {"this_property": ["Our DFT code, r²SCAN single point with density of states, 2 runs (10 atoms, 192 k-points, 1,176-point k-mesh for the density of states): 12 to 14 s each on 16 vCPUs (AMD EPYC).", "Of these, the runs added for the analysis of the shells (methods run: r²SCAN) used 3.2 vCPU-minutes.", "Of these, the runs added for the analysis of the Fermi level (methods run: r²SCAN) used 3.7 vCPU-minutes.", "A calculation may also rest on runs that weren't added for it."]}}